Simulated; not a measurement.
{"series": "surface segregation, as the face changes (dopant: Si; crystal: Ge; cover: Cl)", "what_changes": "the face", "about": "These values are gathered from the members' own records, and the series may have further members that aren't given here. A pair of members is compared in the methods that have both. The methods disagree on it if two put it in opposite orders, each by more than any stated margin, and it's otherwise too close to tell if one is within that margin. Signs are counted likewise. A percentage is null where the mean size is within the margin. Agreement between methods doesn't show that they're right.", "quantities": [{"quantity": "the segregation energy from a deep layer to the lowest site in the outermost layer of the atoms that it replaces, with any cover left in place, in eV", "methods_and_checks": ["Plane-wave PAW DFT on slabs in the DFT code, with no zero-point terms. The structures were relaxed with r²SCAN+rVV10, and any other method is a single point on those. This sort of step missed our check against measurements. Against 6 measured segregation enthalpies on Si(001) and Ge(001), r²SCAN+rVV10 was off by 0.29 eV on average (53% of their mean size), and too low in 4. On the same structures the error was 0.30 eV (53%) in HSE06-D3(BJ), 0.26 eV (47%) in rev-vdW-DF2, 0.28 eV (51%) in RPBE. Of 9 differences over 0.3 eV between those cases, r²SCAN+rVV10 had the right sign in 8, and was off by 0.39 eV (72%) on average. The references are all one laboratory's, from growth that may not have reached equilibrium, and no compound was checked. RPBE has no dispersion term, so can put a state that dispersion binds, as it does a large adsorbed molecule, far too high. The methods' agreement is therefore also counted without it. "], "members": [{"member": "(001)-2×1, in a cell of four dimers", "r²SCAN+rVV10": -0.36, "HSE06-D3(BJ)": -0.34, "rev-vdW-DF2": -0.33, "RPBE": -0.31}, {"member": "(110)", "r²SCAN+rVV10": -0.44, "HSE06-D3(BJ)": -0.44, "rev-vdW-DF2": -0.42, "RPBE": -0.4, "ωB97M-V": -0.48}], "agreement": {"margin": 0.03, "all methods but RPBE": {"on_each_member's_sign": {"agree": 2, "disagree": 0}, "on_each_pair's_order": {"agree": 1, "disagree": 0}}, "all methods": {"on_each_member's_sign": {"agree": 2, "disagree": 0}, "on_each_pair's_order": {"agree": 1, "disagree": 0}}, "HSE06-D3(BJ) against r²SCAN+rVV10": {"on_each_member's_sign": {"agree": 2, "disagree": 0}, "on_each_pair's_order": {"agree": 1, "disagree": 0}, "mean_difference": 0.01, "mean_absolute_difference_as_percent_of_the_mean_size": 2.5, "mean_absolute_difference_in_changes_between_members_as_percent_of_their_mean_size": 25.0}, "rev-vdW-DF2 against r²SCAN+rVV10": {"on_each_member's_sign": {"agree": 2, "disagree": 0}, "on_each_pair's_order": {"agree": 1, "disagree": 0}, "mean_difference": 0.025, "mean_absolute_difference_as_percent_of_the_mean_size": 6.2, "mean_absolute_difference_in_changes_between_members_as_percent_of_their_mean_size": 12.5}, "RPBE against r²SCAN+rVV10": {"on_each_member's_sign": {"agree": 2, "disagree": 0}, "on_each_pair's_order": {"agree": 1, "disagree": 0}, "mean_difference": 0.045, "mean_absolute_difference_as_percent_of_the_mean_size": 11.2, "mean_absolute_difference_in_changes_between_members_as_percent_of_their_mean_size": 12.5}}}, {"quantity": "the segregation energy from a deep layer to the lowest site in the second outermost layer of the atoms that it replaces, with any cover left in place, in eV", "methods_and_checks": ["Plane-wave PAW DFT on slabs in the DFT code, with no zero-point terms. The structures were relaxed with r²SCAN+rVV10, and any other method is a single point on those. This sort of step missed our check against measurements. Against 6 measured segregation enthalpies on Si(001) and Ge(001), r²SCAN+rVV10 was off by 0.29 eV on average (53% of their mean size), and too low in 4. On the same structures the error was 0.30 eV (53%) in HSE06-D3(BJ), 0.26 eV (47%) in rev-vdW-DF2, 0.28 eV (51%) in RPBE. Of 9 differences over 0.3 eV between those cases, r²SCAN+rVV10 had the right sign in 8, and was off by 0.39 eV (72%) on average. The references are all one laboratory's, from growth that may not have reached equilibrium, and no compound was checked. RPBE has no dispersion term, so can put a state that dispersion binds, as it does a large adsorbed molecule, far too high. The methods' agreement is therefore also counted without it. "], "members": [{"member": "(001)-2×1, in a cell of four dimers", "r²SCAN+rVV10": 0.03, "HSE06-D3(BJ)": 0.02, "rev-vdW-DF2": 0.03, "RPBE": 0.02}, {"member": "(110)", "r²SCAN+rVV10": -0.09, "HSE06-D3(BJ)": -0.01, "rev-vdW-DF2": -0.16, "RPBE": -0.07, "ωB97M-V": -0.07}], "agreement": {"margin": 0.03, "all methods but RPBE": {"on_each_member's_sign": {"agree": 0, "disagree": 0, "too_close_to_tell": 2}, "on_each_pair's_order": {"agree": 0, "disagree": 0, "too_close_to_tell": 1}}, "all methods": {"on_each_member's_sign": {"agree": 0, "disagree": 0, "too_close_to_tell": 2}, "on_each_pair's_order": {"agree": 0, "disagree": 0, "too_close_to_tell": 1}}, "HSE06-D3(BJ) against r²SCAN+rVV10": {"on_each_member's_sign": {"agree": 0, "disagree": 0, "too_close_to_tell": 2}, "on_each_pair's_order": {"agree": 0, "disagree": 0, "too_close_to_tell": 1}, "mean_difference": 0.035, "mean_absolute_difference_as_percent_of_the_mean_size": 75.0, "mean_absolute_difference_in_changes_between_members_as_percent_of_their_mean_size": 75.0}, "rev-vdW-DF2 against r²SCAN+rVV10": {"on_each_member's_sign": {"agree": 1, "disagree": 0, "too_close_to_tell": 1}, "on_each_pair's_order": {"agree": 1, "disagree": 0}, "mean_difference": -0.035, "mean_absolute_difference_as_percent_of_the_mean_size": 58.3, "mean_absolute_difference_in_changes_between_members_as_percent_of_their_mean_size": 58.3}, "RPBE against r²SCAN+rVV10": {"on_each_member's_sign": {"agree": 1, "disagree": 0, "too_close_to_tell": 1}, "on_each_pair's_order": {"agree": 1, "disagree": 0}, "mean_difference": 0.005, "mean_absolute_difference_as_percent_of_the_mean_size": 25.0, "mean_absolute_difference_in_changes_between_members_as_percent_of_their_mean_size": 25.0}}}]}